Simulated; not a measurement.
{"formula": "Ag3TeSe", "space_group": "R-3m", "property": "electric field gradients and quadrupole couplings", "method": {"name": "r²SCAN+rVV10", "program": "dft", "known_error": "In our tests on 74 crystals, 83 quadrupole couplings of various elements lay typically 10% from the measured ones, and within 25% four times in five, though small ones can be far off."}, "notes": ["The gradients are for atoms at rest. Vzz is the tensor's principal value of largest size.", "Spin–orbit coupling is left out, which can move the gradients at and beside Te. In our tests it moved some heavy elements' by next to nothing, and Bi's in Bi₂Se₃ by over half.", "The remaining notes are on the crystal's structure and ground state.", "r²SCAN+rVV10 puts Cu's and Ag's filled d levels too high, so such a compound's gap is typically 0.6 to 1.1 eV too narrow, and can close."], "caution": "Some of these results are doubtful; see the notes after them.", "values": {"sites": {"Ag": {"Vzz_1e21_V_per_m2": -17.2, "asymmetry": 0.21, "Vzz_axis": "along its bonds to Se and Te"}, "Te": {"Vzz_1e21_V_per_m2": 45.2, "asymmetry": 0.0}, "Se": {"Vzz_1e21_V_per_m2": 7.83, "asymmetry": 0.0}}}, "structure": {"cell": {"a": 8.236, "c": 13.9}, "sites": [["Ag", "18h", 0.1677, 0.8323, 0.1002], ["Te", "6c", 0, 0, 0.3532], ["Se", "6c", 0, 0, 0.145]], "relaxed_in": "r²SCAN+rVV10", "starting_structure": "a calculated one from the Alexandria database"}, "ground_state": {"method": "r²SCAN+rVV10", "program": "dft", "energy_above_hull_meV_per_atom": 169, "magnetic_order": "none"}, "notes_on_the_results": {"notes": ["By Löwdin's projections, Ag's d orbitals hold 9.86 electrons, and dxy + dx²−y² − (dxz + dyz)/2 − dz² is +0.10, with z along the axis of Vzz. These counts move charge from anions to cations, so they compare only between sites with like neighbours, and to about 0.03 electron. A positive imbalance makes Vzz more positive, but uneven p orbitals, which aren't counted, often outweigh it.", "At Te and Se, a coarser mesh of k-points may change the gradient by up to a quarter, or by 0.04 × 10²¹ V/m² where it is small.", "The remaining notes are on the crystal's structure and ground state.", "Started from a learned potential's guess instead, DFT relaxes the crystal into another form, with space group R-3m and 26.92 Å³ per atom, which is 16 meV per atom lower.", "Another structure of this formula, one from Alexandria in space group R32, lies 121 meV per atom below the crystal."]}, "run_times": {"this_property": ["r²SCAN+rVV10 single point with electric field gradients, 2 runs (10 atoms): 13 s (1,400 k-points) and 34 s (704 k-points) on 16 vCPUs.", "r²SCAN+rVV10 single point (10 atoms, 400 k-points): 15 s on 16 vCPUs (Intel Xeon).", "Together these used 17 vCPU-minutes."]}}